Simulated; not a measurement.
{"material": "amorphous Zn₆₀In₃₀W₁₀ oxide", "nominal_atomic_percent": {"In": 12.77, "O": 57.45, "W": 4.26, "Zn": 25.53}, "how_its_cells_were_made": "The learned potential PET-MAD-S 1.6 cooled 6 melts of about 99 atoms (starting temperature 3000 to 3500 K) at 66 to 76 K/ps, with its pressure corrected to DFT's, to 45% of their starting temperature, and then to 300 K in a few ps. VASP, in r²SCAN+rVV10 without spin, then relaxed each glass's atoms and volume at 0 K. Springs kept the hot anions from pairing. So fast a quench leaves more disorder than a real glass has, and the composition may really crystallise or unmix.", "cell": "Number 2 of 6. One cell's values scatter about the glass's.", "atoms_in_the_cell": {"In": 14, "O": 59, "W": 4, "Zn": 26}, "structure": {"method": "A learned potential's quench, last relaxed in r²SCAN+rVV10 by our DFT code.", "cubic_cell_side_angstrom": 10.843, "positions_angstrom": {"In": [[7.27, 8.22, 4.77], [5.2, 9.53, 10.41], [8.0, 0.82, 10.29], [7.82, 8.48, 8.31], [1.52, 1.29, 5.67], [1.52, 6.76, 8.9], [7.17, 2.96, 7.67], [6.19, 0.81, 2.82], [1.39, 9.72, 7.64], [4.37, 8.05, 7.29], [0.35, 3.72, 2.98], [4.93, 8.35, 2.48], [6.67, 0.22, 6.68], [0.0, 0.57, 2.25]], "O": [[10.79, 0.08, 6.55], [1.38, 4.57, 4.83], [2.29, 6.0, 10.71], [1.62, 2.7, 9.95], [0.55, 7.91, 10.83], [0.66, 5.56, 7.15], [7.87, 9.46, 6.41], [9.2, 4.12, 7.29], [9.76, 3.34, 4.54], [6.05, 7.19, 6.2], [8.57, 6.74, 7.65], [8.27, 1.6, 6.45], [4.69, 2.09, 2.09], [3.35, 5.85, 7.72], [10.17, 2.69, 1.41], [9.22, 0.21, 3.69], [3.77, 8.99, 0.87], [4.92, 2.84, 7.3], [5.82, 8.45, 8.82], [3.5, 7.38, 5.4], [3.84, 9.57, 3.74], [5.94, 5.24, 1.31], [8.19, 6.25, 10.74], [8.69, 9.85, 9.43], [8.25, 5.12, 2.5], [3.91, 0.6, 9.99], [0.7, 10.68, 9.57], [5.91, 1.13, 4.92], [1.8, 0.73, 0.94], [7.27, 2.63, 3.12], [9.32, 2.08, 9.26], [9.35, 8.25, 4.74], [6.51, 1.08, 8.62], [6.94, 4.73, 8.71], [0.99, 7.45, 4.9], [4.74, 10.23, 6.87], [7.12, 2.73, 0.17], [8.69, 7.69, 2.22], [0.14, 8.1, 7.9], [4.4, 4.52, 4.07], [10.57, 5.04, 9.9], [2.34, 3.81, 2.08], [9.43, 10.6, 0.97], [4.38, 3.57, 10.14], [9.58, 5.72, 5.17], [6.67, 9.65, 3.24], [6.3, 0.15, 0.66], [0.33, 5.76, 2.44], [1.02, 9.47, 3.02], [0.45, 2.73, 6.71], [6.77, 4.23, 5.74], [1.08, 1.71, 3.58], [2.81, 8.51, 8.59], [6.34, 7.94, 0.91], [6.24, 6.93, 3.43], [2.34, 0.84, 7.92], [2.12, 9.88, 5.55], [3.36, 1.79, 4.92], [2.89, 7.28, 2.82]], "W": [[7.42, 6.53, 1.46], [10.57, 4.35, 6.14], [2.06, 0.96, 10.02], [2.13, 8.62, 4.14]], "Zn": [[2.34, 5.88, 5.99], [8.44, 9.65, 2.33], [5.2, 1.89, 0.15], [10.09, 7.32, 6.4], [7.05, 5.72, 6.96], [10.14, 6.91, 3.54], [5.54, 3.84, 2.61], [2.95, 2.14, 2.98], [8.31, 3.27, 1.59], [8.5, 1.83, 4.53], [5.03, 6.16, 4.83], [2.83, 4.22, 0.26], [2.63, 5.37, 3.24], [4.2, 0.02, 5.1], [6.16, 4.4, 10.42], [0.18, 6.07, 0.6], [4.96, 3.01, 5.33], [4.31, 1.08, 7.96], [9.62, 10.06, 5.34], [2.33, 7.79, 0.78], [10.24, 9.33, 10.45], [8.06, 4.55, 4.35], [4.11, 4.26, 8.32], [10.5, 3.17, 10.32], [8.92, 5.38, 9.03], [9.93, 1.44, 7.61]]}}, "density": {"method": "The volume that VASP's r²SCAN+rVV10 gave after the learned potential's quench.", "known_error": "It was 4% from the measured density (root mean square) in 45 oxide glasses and dense films.", "g_per_cm3": 6.5}, "thermal_conductivity": {"method": "Calculated by the harmonic theory of Allen and Feldman, in r²SCAN+rVV10 without spin, by our plane-wave PAW DFT code. That relaxed the cell's atoms again at its volume, to 0.003 eV/Å, and found its force constants by perturbation theory, at 500 eV and Γ. They were interpolated to 4×4×4 wavevectors, with the long-ranged forces of the Born charges. A mode's diffusivity sums its couplings to the others by the heat flux, and we gave that sum's delta function a Gaussian's standard deviation of 0.92 meV, which is four spacings of the lower half of the modes. The modes have Bose–Einstein statistics, and the structure is frozen at every temperature. Anharmonicity, the long free paths of sound waves, any electrons' heat and a film's interfaces are left out.", "known_error": "It usually reads low, and it failed its check on films. For about 55 bulk oxide glasses at room temperature, it gave a median 0.8 of the measured value, and 0.65 to 1.1 for eight in ten. About a quarter of those were measured as diffusivities, which we multiplied by our own heat capacities. For 19 oxide and nitride films the median was 0.8 too, but that range was 0.5 to 1.6, and it predicted the changes between one laboratory's films no better than assuming none. In–Zn and In–Ga–Zn oxides read 0.45 to 0.75, and no oxide of Hf or Zr could be checked. Other temperatures are nearly unchecked, and the cold values can be much lower still, as Si₃N₄'s was at 100 K.", "at_300_k_w_per_m_k": 0.764, "along_x_y_and_z_at_300_k_w_per_m_k": [0.75, 0.775, 0.768], "by_temperature_w_per_m_k": {"100 K": 0.443, "150 K": 0.573, "200 K": 0.662, "250 K": 0.723, "300 K": 0.764, "400 K": 0.814, "500 K": 0.841, "600 K": 0.857}}, "dielectric_response": {"method": "Perturbation theory in r²SCAN+rVV10 by our DFT code, on a shifted 2×2×2 mesh, with the ions' part from the harmonic modes at Γ. One soft mode can dominate that part in a cell.", "known_error": "These weren't themselves checked against measurements. In 356 oxide cells both constants were a median 2% above those of a method in VASP, whose static constant erred by about 25% against measured oxides. That one was 1.6 to 1.8 times too high for five of nine films with much La or Zr, and only 0.4 to 0.6 of the four highest measured constants, those of Nb₂O₅, SrTa₂O₆, LaLuO₃ and a bismuth borate.", "electronic_dielectric_constant": 4.46, "static_dielectric_constant": 16.6, "mean_born_charges_e": {"In": 3.33, "O": -2.17, "W": 6.19, "Zn": 2.17}}, "run_times": ["r²SCAN+rVV10 relaxation, perturbation theory with a field and Allen–Feldman sums in our DFT code (103 atoms): 705 s on 16 vCPUs (AMD EPYC)."]}